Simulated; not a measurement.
{"formula": "PbBiS2F", "space_group": "P4/nmm", "property": "electric field gradients and quadrupole couplings", "method": {"name": "r²SCAN+rVV10", "program": "dft", "known_error": "In our tests on 74 crystals, 83 quadrupole couplings of various elements lay typically 10% from the measured ones, and within 25% four times in five, though small ones can be far off."}, "notes": ["The gradients are for atoms at rest. Vzz is the tensor's principal value of largest size. A coupling is the size of eQVzz/h, for the isotope's tabulated quadrupole moment Q (Stone, IAEA, INDC(NDS)-0833, 2021, and for Bi arXiv:2503.19488). A site's number counts its element's sites in the structure's order. The gradients are calculated with harder PAW data than usual, which can change the gradients at elements other than Bi by about a tenth.", "Spin–orbit coupling is left out, which can move the gradients at and beside Pb and Bi. In our tests it moved some heavy elements' by next to nothing, and Bi's in Bi₂Se₃ by over half.", "The remaining notes are on the crystal's structure and ground state.", "The ground state's two gaps alone don't show whether spin–orbit coupling has inverted the bands.", "Without spin–orbit coupling, the gap in r²SCAN+rVV10 of a compound of Pb, Bi or Po can be far wider than the real one, as it is in PbTe and Bi₂Te₃.", "With spin–orbit coupling a gap in r²SCAN+rVV10 is usually too narrow, unless the bands are inverted, so it needn't be nearer the real one than the gap without."], "structure": {"origin_choice": 2, "cell": {"a": 4.025, "c": 13.87}, "sites": [["Pb", "2c", 0.25, 0.25, 0.1103], ["Bi", "2c", 0.25, 0.25, 0.6299], ["S", "2c", 0.25, 0.25, 0.3903], ["S", "2c", 0.25, 0.25, 0.8096], ["F", "2a", 0.75, 0.25, 0]], "relaxed_in": "r²SCAN+rVV10", "starting_structure": "a calculated one, made by putting other elements into a structure from the Materials Project or the Crystallography Open Database and relaxing it with the learned potential PET-OMat"}, "values": {"sites": {"Pb": {"Vzz_1e21_V_per_m2": 13.3, "asymmetry": 0.0}, "Bi": {"Vzz_1e21_V_per_m2": -49.3, "asymmetry": 0.0, "Vzz_axis": "along c (towards a neighbouring S)", "isotope": "209Bi", "quadrupole_coupling_size_MHz": 503, "highest_NQR_line_MHz": 83.8}, "S1": {"Vzz_1e21_V_per_m2": -11.4, "asymmetry": 0.0, "isotope": "33S", "quadrupole_coupling_size_MHz": 19.1, "highest_NQR_line_MHz": 9.54}, "S2": {"Vzz_1e21_V_per_m2": 8.11, "asymmetry": 0.0, "isotope": "33S", "quadrupole_coupling_size_MHz": 13.6, "highest_NQR_line_MHz": 6.8}, "F": {"Vzz_1e21_V_per_m2": 0.7, "asymmetry": 0.0}}}, "ground_state": {"method": "r²SCAN+rVV10", "program": "dft", "energy_above_hull_meV_per_atom": 5, "magnetic_order": "none"}, "notes_on_the_results": {"notes": ["By Löwdin's projections, Bi's p orbital along the axis of Vzz holds 0.80 electrons, and the two across it 0.72 each on average. These counts move charge from anions to cations, so they compare only between sites with like neighbours, and to about 0.03 electron. In our tests an imbalance of under 0.2 electron followed the gradient poorly."]}, "run_times": {"this_property": ["r²SCAN+rVV10 single point with electric field gradients (10 atoms, 243 k-points, 800 eV cutoff): 58 s on 4 vCPUs (Intel Xeon).", "r²SCAN+rVV10 single point (10 atoms, 243 k-points): 24 s on 4 vCPUs (Intel Xeon).", "Together these used 5.5 vCPU-minutes."]}}